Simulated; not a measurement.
{"formula": "NbVMo", "space_group": "Imma", "property": "optical response and colour of a metal", "method": {"name": "r²SCAN", "program": "dft", "known_error": "In our tests on 21 metals, its reflectance near 633 nm missed the measured one by 4 percentage points in the median, but by 19 to 28 in copper, TiN and AuAl₂, and in an earlier test by 38 in VN."}, "notes": ["The spectrum is that of independent particles, without local fields or spin–orbit coupling. The free electrons' damping isn't calculated, but taken as 0.1 eV. The transitions between bands are smeared by 0.1 eV, and their lifetimes, which would smooth peaks and dips, are left out.", "A reflectance is a flat surface's at normal incidence, and the colour is that of its mirror reflection in daylight. They and ε are means over polarisations. The film is free-standing and has that mean ε, and the sunlight is AM1.5G. The sphere is far smaller than the wavelength, and a value for a range is a mean over photon energy.", "The lowest plasmon is taken as the first energy at which ε₁ rises through zero with an ε₂ under 2, or under 5 if that zero is sharp. The strongest peak of energy loss can lie far higher. Over 8 eV ε₁ often grazes zero, so the plasmon can be many eV wide, and another zero could have counted. Its energy hasn't been tested against measurement."], "structure": {"cell": {"a": 5.148, "b": 5.167, "c": 7.26}, "sites": [["Nb", "4e", 0, 0.25, 0.6254], ["V", "4a", 0, 0, 0], ["Mo", "4c", 0.25, 0.25, 0.25]], "relaxed_in": "r²SCAN", "starting_structure": "a guess, made by putting other elements into another crystal's structure, and relaxing or resizing it with learned potentials"}, "values": {"unscreened_plasma_energy_of_free_electrons_eV": 4.33, "least_unscreened_plasma_energy_over_polarisations_eV": 4.09, "polarisation_of_plasmon_and_onset": "along a", "lowest_plasmon_eV": 10.29, "interband_onset_eV": null, "reflectance_percent": {"450 nm": 61, "550 nm": 63, "633 nm": 62, "650 nm": 62}, "permittivity_at_633_nm": {"ε1": 6.7, "ε2": 40}, "interband_ε2": {"0.5 eV": 32, "0.75 eV": 33, "1 eV": 44, "1.25 eV": 45, "1.5 eV": 44, "2 eV": 40, "3 eV": 22, "5 eV": 16}, "colour_CIELAB": {"L*": 83, "a*": -1, "b*": 1, "C*": 1}, "sunlight_absorbed_by_an_opaque_piece_percent": 38, "daylight_through_a_10_nm_film_percent": 11, "width_of_hyperbolic_range_eV": 0.0, "absorption_of_a_small_sphere_in_water_um2_per_um3": {"400 to 700 nm": 8.6, "700 to 1350 nm": 2.7}, "mean_interband_ε2_from_800_to_2500_nm": 40}, "ground_state": {"method": "r²SCAN", "program": "dft", "energy_above_hull_meV_per_atom": 38, "magnetic_order": "none"}, "notes_on_the_results": {"notes": ["The free electrons' plasma energy is 4.33 eV (4.7 along a, 4.1 along b and 4.1 along c). The plasmon is given for light polarised along a, where the crystal conducts best. That polarisation's ε₁ first rises through zero at 0.65 eV, but with an ε₂ of 41 that is too damped to count as a plasmon. The lowest zero that is sharp, or has little loss, is the plasmon at 10.29 eV.", "Up to 8 eV, the mean ε₂ of the transitions between bands has local peaks of 46 at 1.2 eV and 23 at 4.5 eV. For light polarised along a, the ε₂ of the transitions between bands is already over 1 at 0.3 eV, the lowest energy that is looked at, so no onset is given. A clear window, in which it stays under 1 just above the plasmon, is looked for only where the plasmon lies under 5 eV.", "The absorption of a small sphere of it in water has no strong, clear peak between 0.5 and 5 eV, but rises to 27 μm² per μm³ by 5 eV. The sphere's plasmon needs ε₁ near −3.5 and a small ε₂.", "From 3.57 eV to 4.23 eV, ε₁ is negative for one polarisation and positive for another, and that is the widest of several such stretches. But to count as hyperbolic it has to be larger in size than ε₂ in both, and no such range is 0.05 eV wide. Within that stretch it comes nearest at 3.93 eV, where ε is −3.0 + 20i along a, 2.7 + 18i along b and 0.18 + 18i along c."]}, "run_times": {"this_property": ["r²SCAN single point with independent-particle optics (6 atoms, 576 k-points, 288-point k-mesh for the optics, 102 bands, k·p interpolation between the k-points): 81 s on 4 vCPUs (Intel Xeon)."]}}